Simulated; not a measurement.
{"formula": "TlAg2GaF6", "space_group": "R-3", "property": "refractive index and optical absorption", "method": {"name": "r²SCAN by independent particles, moved to HSE06's gap, without excitons, local fields, phonons or spin–orbit coupling", "program": "dft", "known_error": "In our tests on 54 crystals with direct gaps over 1.2 eV, it missed the refractive index measured below the gap by 3% on average, while Abbe numbers were about a quarter too high, and absorption near the edge was often only half the measured."}, "notes": ["The onsets rest on HSE06's gap, which is too narrow in such halides, and leave out excitons, which lower a real edge and so take back part of that error. In our tests on five, that gap lay from 1.5 eV under the measured edge of absorption to 0.3 above it.", "In our tests on five halides of Tl or Pb, HSE06's gap with the coupling was 0.4 to 1.0 eV narrower than the measured one.", "Coordinates of k are in the reciprocal axes of the conventional cell.", "The remaining notes are on the crystal's structure and ground state.", "r²SCAN puts Cu's and Ag's filled d levels too high, so such a compound's gap is typically 1 to 2 eV too narrow, and can close.", "With spin–orbit coupling a gap in r²SCAN is usually too narrow, so it needn't be nearer the real one than the gap without."], "caution": "Some of these results are doubtful; see the notes after them.", "values": {"refractive_index_at_long_wavelengths": 1.72, "electronic_permittivity": 2.97, "refractive_index_at_589_nm": 1.76, "refractive_index_at_589_nm_by_polarisation": {"across c": 1.75, "along c": 1.78}, "birefringence_at_long_wavelengths": 0.03, "birefringence_at_589_nm": 0.039, "abbe_number": 29, "onset_of_direct_absorption_at_1_per_μm_eV": 4.49, "onset_above_band_gap_eV": 0.03, "onset_of_direct_absorption_at_10_per_μm_eV": 4.87, "direct_absorption_at_589_nm_per_μm": 0, "efficiency_of_an_ideal_solar_cell_0.5_μm_thick_by_direct_absorption_percent": 0.0}, "structure": {"cell": {"a": 6.196, "c": 13.946}, "sites": [["Tl", "3a", 0, 0, 0], ["Ag", "6c", 0, 0, 0.2616], ["Ga", "3b", 0, 0, 0.5], ["F", "18f", 0.0104, 0.2548, 0.4214]], "relaxed_in": "r²SCAN", "starting_structure": "a calculated one from the Alexandria database"}, "ground_state": {"method": "r²SCAN", "program": "dft", "energy_above_hull_meV_per_atom": 26, "magnetic_order": "none"}, "notes_on_the_results": {"notes": ["Every transition is moved up by 1.04 eV, which makes the least direct gap 4.48 eV, as in HSE06. The band gap in HSE06 is 4.46 eV, and without phonons nothing is absorbed between the two.", "The transition across r²SCAN's least direct gap, at the zone-boundary point k = (0, 0, 1.5), is allowed: its Kane energy 2|p|²/m is 2.17 eV, as a mean over polarisations (0.45 across c and 5.6 along c). That is summed over the 3 transitions within about 0.03 eV of the lowest.", "The polarisations' onsets lie close together: their spread, from where one reaches 1 per μm to where all do, is 0.06 eV.", "Up to 11 eV, the mean ε₂, smoothed by 0.1 eV, has peaks of 2.4 at 5.4 eV, 2.1 at 5.9 eV and 3.0 at 8.0 eV.", "Spin–orbit coupling, which is left out, narrows the least direct gap by 0.11 eV, and may move the onsets by as much."]}, "run_times": {"this_property": ["HSE06 single point with band energies (10 atoms, 50 k-points, bands at 3 k-points): 17 s on 16 vCPUs (Intel Xeon).", "r²SCAN single point with independent-particle optics (10 atoms, 5×5×5 k-mesh, 86 bands, k·p interpolation between the k-points): 46 s on 4 vCPUs (Intel Xeon).", "r²SCAN single point with independent-particle optics (10 atoms, 5×5×5 k-mesh, 1 k-point for the optics, 17 empty bands): 17 s on 4 vCPUs (Intel Xeon).", "Together these used 8.7 vCPU-minutes."]}}